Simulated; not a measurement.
{"material": "amorphous Ge₃₅As₁₇Te₄₈", "nominal_atomic_percent": {"As": 17.0, "Ge": 35.0, "Te": 48.0}, "how_its_cells_were_made": "A learned potential (a NEP) cooled 6 melts of about 100 atoms (starting temperature 1200 K) at 0.7 K/ps, under 0.3 GPa, and another, PET-MAD, annealed them. VASP, in r²SCAN+rVV10 without spin, then relaxed each glass's atoms and volume at 0 K. The melts were cooled under a load, which was chosen to bring six trial glasses near their measured densities. So fast a quench leaves more disorder than a real glass has, and the composition may really crystallise or unmix.", "cell": "Number 1 of 6. One cell's values scatter about the glass's.", "atoms_in_the_cell": {"As": 16, "Ge": 34, "Te": 47}, "structure": {"method": "A learned potential's quench, last relaxed in r²SCAN+rVV10 by our DFT code.", "cubic_cell_side_angstrom": 14.453, "positions_angstrom": {"As": [[10.85, 11.94, 11.1], [2.86, 12.57, 13.33], [9.58, 12.07, 13.24], [8.04, 9.34, 11.63], [3.27, 3.09, 5.31], [4.45, 14.12, 4.61], [12.46, 7.56, 3.54], [13.25, 4.07, 3.24], [7.69, 5.6, 10.26], [10.33, 1.97, 0.97], [1.22, 4.23, 6.12], [0.14, 2.01, 6.4], [9.92, 9.58, 13.28], [12.18, 10.01, 3.75], [0.86, 12.34, 5.37], [14.24, 0.37, 1.31]], "Ge": [[9.94, 0.34, 6.7], [6.56, 2.91, 8.38], [8.05, 9.01, 0.4], [0.12, 2.83, 1.59], [6.09, 12.47, 3.8], [4.16, 13.38, 9.22], [2.28, 4.42, 8.5], [5.56, 0.7, 1.28], [13.68, 8.25, 7.35], [5.28, 1.16, 13.25], [5.17, 8.18, 13.25], [3.3, 11.95, 5.16], [6.61, 6.32, 8.09], [8.91, 7.78, 9.96], [2.37, 9.09, 10.3], [12.89, 2.6, 8.18], [10.13, 7.31, 6.37], [11.23, 4.13, 1.85], [10.5, 14.32, 10.59], [1.76, 5.34, 14.26], [6.05, 8.56, 4.54], [12.03, 5.36, 8.87], [0.16, 10.28, 4.17], [8.24, 1.18, 10.63], [4.69, 5.13, 5.33], [10.01, 7.27, 3.81], [12.12, 0.47, 0.02], [11.08, 3.79, 11.88], [1.32, 11.79, 7.74], [13.75, 10.52, 14.18], [12.25, 5.59, 0.18], [12.83, 2.19, 4.7], [13.75, 5.22, 10.73], [8.88, 0.94, 3.06]], "Te": [[7.65, 8.69, 7.83], [7.16, 4.45, 6.19], [12.41, 5.71, 6.32], [11.46, 7.93, 9.56], [1.57, 14.08, 8.87], [11.39, 12.45, 0.66], [5.63, 3.69, 12.67], [0.98, 11.04, 1.81], [2.98, 7.9, 0.23], [13.7, 7.51, 1.19], [3.33, 14.15, 2.25], [3.9, 11.43, 11.16], [2.74, 0.72, 12.84], [7.43, 13.24, 1.63], [6.64, 13.85, 11.88], [6.55, 2.42, 2.95], [8.53, 11.38, 10.04], [9.02, 2.53, 13.2], [5.12, 6.44, 3.13], [4.13, 2.1, 7.66], [1.11, 8.51, 12.71], [4.1, 6.76, 7.31], [9.71, 4.07, 9.41], [3.01, 4.21, 12.08], [10.48, 6.28, 12.95], [12.84, 14.32, 3.47], [12.01, 14.31, 8.32], [10.32, 2.6, 5.48], [0.31, 12.6, 12.77], [7.59, 0.37, 7.88], [9.02, 5.1, 2.75], [0.91, 6.74, 9.16], [0.43, 2.84, 9.97], [1.19, 8.22, 5.36], [3.94, 10.99, 7.57], [14.22, 10.41, 9.2], [5.99, 10.5, 14.21], [4.46, 10.41, 3.2], [11.35, 9.76, 6.24], [2.59, 3.64, 1.79], [4.82, 7.67, 10.77], [9.79, 12.96, 4.77], [8.41, 9.31, 3.0], [13.78, 3.67, 13.66], [12.53, 0.86, 11.89], [7.59, 11.62, 5.78], [7.11, 6.67, 14.15]]}}, "density": {"method": "The volume that VASP's r²SCAN+rVV10 gave after the learned potential's quench.", "known_error": "It was about 4% under the measured density in 32 chalcogenide glasses and films.", "g_per_cm3": 5.32}, "thermal_conductivity": {"method": "Calculated by the harmonic theory of Allen and Feldman, in r²SCAN+rVV10 without spin, by our plane-wave PAW DFT code. That relaxed the cell's atoms again at its volume, to 0.003 eV/Å, and found its force constants by perturbation theory, at 300 eV and Γ. They were interpolated to 4×4×4 wavevectors. The long-ranged forces of the Born charges are left out in this cell, where the filled and empty levels at that k-point, which may be a defect's, lie within 0.5 eV, and the levels there are smeared by 0.05 eV. A mode's diffusivity sums its couplings to the others by the heat flux, and we gave that sum's delta function a Gaussian's standard deviation of 0.34 meV, which is four spacings of the lower half of the modes. The modes have Bose–Einstein statistics, and the structure is frozen at every temperature. Anharmonicity, the long free paths of sound waves, any electrons' heat and a film's interfaces are left out.", "known_error": "It usually reads low, and it failed its check on changes. For about 35 chalcogenide glasses and films at room temperature, it gave a median of about 0.75 of the measured value, and 0.6 to 1.15 for eight in ten. Most bulk selenides read about 0.7, as did Ge₂Sb₂Te₅, the best-measured film, while one laboratory's films and two Te-rich glasses mostly read high. It followed the changes among bulk Ge–Ga–Se glasses, but among like tellurides it did worse than assuming none. Other temperatures are unchecked, and many such glasses soften or crystallise below 600 K.", "cautions": ["Some of these results are doubtful; see the notes after them."], "at_300_k_w_per_m_k": 0.152, "along_x_y_and_z_at_300_k_w_per_m_k": [0.148, 0.156, 0.152], "by_temperature_w_per_m_k": {"100 K": 0.142, "150 K": 0.148, "200 K": 0.15, "250 K": 0.151, "300 K": 0.152, "400 K": 0.153, "500 K": 0.153, "600 K": 0.153}, "notes_on_the_results": {"cautions": ["In this cell, some interpolated modes away from Γ are imaginary, and are left out."]}}, "run_times": ["r²SCAN+rVV10 relaxation, perturbation theory and Allen–Feldman sums in our DFT code (97 atoms): 1,217 s on 16 vCPUs (AMD EPYC)."]}